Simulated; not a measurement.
{"formula": "BaTb2ZnO5", "space_group": "Pnma", "property": "lattice thermal conductivity", "of": {"temperature_K": 300}, "method": {"name": "the phonons' Boltzmann equation with three-phonon, four-phonon and isotope scattering, and wave-like tunnelling between branches, on forces from r²SCAN", "program": "Our DFT code, phono3py 4.13 and FourPhonon 1.3, with our own scripts for the force constants", "known_error": "In our test of r²SCAN near 300 K on 44 crystals that are bonded in three dimensions, it lay typically 13% above single crystals' measured values and 50% above polycrystals', and one in ten was off by a factor of 2."}, "notes": ["The conductivity is a mean over directions, for the perfect lattice as it is at 0 K, whether or not that survives to this temperature.", "The force constants were fitted to the forces in 40 randomly displaced supercells, with Born charges found by perturbation theory in our DFT code with r²SCAN.", "The strongest bonds set the cubic forces' share, which says little of a loosely held atom.", "The carriers' medians are weighted by the heat that each mode carries, and that of the free path needn't be the product of the other two. These medians follow whichever modes still carry the heat, so more scattering can raise them.", "Branches are counted from the lowest at each wavevector.", "The phonons' mesh has 147 wavevectors, and a listed mode's share of the heat is that of all its equivalent wavevectors together. The modes nearest Γ also stand for the longer waves that the mesh misses, so their shares, and those of the lowest frequencies, depend on the mesh.", "Tunnelling between branches is in the conductivity, and is left out of the shares of the heat and of the medians.", "The 4f levels of Tb, which scatter phonons and hold heat in a real crystal, are left out.", "An element's sites are numbered in the order in which the structure lists them.", "Wavevectors q are in the reciprocal axes of the conventional cell.", "Our tests of these vibrations against measurement had no crystal with a partly filled 4f shell in the core.", "The remaining notes are on the crystal's structure and ground state.", "Tb is calculated as trivalent, with its 4f electrons held in the core, so their moment and levels are left out. Its PAW file is pslibrary's, regenerated with an added f projector that was set by agreement with VASP.", "Tb's filled 4f level can really lie above the anions' bands, and narrow the gap greatly.", "The gap in r²SCAN is usually too narrow, unless a real 4f level lies inside it."], "structure": {"cell": {"a": 12.373, "b": 5.727, "c": 7.092}, "sites": [["Ba", "4c", 0.1, 0.25, 0.0768], ["Tb", "4c", 0.2077, 0.25, 0.6197], ["Tb", "4c", 0.4254, 0.25, 0.9], ["Zn", "4c", 0.3495, 0.25, 0.309], ["O", "4c", 0.3997, 0.25, 0.5727], ["O", "8d", 0.0657, 0.5037, 0.6665], ["O", "8d", 0.2248, 0.0022, 0.3572]], "relaxed_in": "r²SCAN", "starting_structure": "a measured one from the Crystallography Open Database"}, "values": {"conductivity_W_per_m_K": 3.6, "conductivity_by_axis_W_per_m_K": {"a": 3.2, "b": 4.2, "c": 3.5}, "isotopically_pure_conductivity_W_per_m_K": 3.6, "conductivity_in_100_nm_grains_W_per_m_K": 2.6, "conductivity_by_axis_within_one_100_nm_grain_W_per_m_K": {"a": 2.3, "b": 3.1, "c": 2.2}, "frequency_below_which_heat_is_carried_in_100_nm_grains_cm-1": {"50%": 59, "90%": 216}, "percent_of_heat_by_the_lowest_three_branches_in_100_nm_grains": 52, "lattice_thermal_diffusivity_mm2_per_s": 1.4, "isochoric_heat_capacity_MJ_per_m3_K": 2.51, "heat_carriers": {"median_free_path_nm": 45, "median_speed_km_per_s": 2.6, "median_lifetime_ps": 15, "percent_of_heat_capacity_that_carries_half_the_heat": 0.49}, "frequency_below_which_heat_is_carried_cm-1": {"50%": 50, "90%": 151}, "percent_of_heat_by_frequency_cm-1": {"0 to 50": 51, "50 to 100": 31, "100 to 150": 8, "150 to 200": 3, "200 to 250": 2, "250 to 300": 1, "over 300": 4}, "percent_of_heat_by_branch": {"1": 19, "2": 27, "3": 17, "4": 5, "5": 9, "6": 0, "7 to 108": 22}, "modes_that_carry_the_most_heat": [{"branch": 3, "at": "q = (0, 0, 1/7)", "equivalent_wavevectors": 2, "frequency_cm-1": 35, "speed_km_per_s": 5.2, "lifetime_ps": 42, "percent_of_heat": 5.7}, {"branch": 3, "at": "q = (0, 1/7, 0)", "equivalent_wavevectors": 2, "frequency_cm-1": 50, "speed_km_per_s": 5.7, "lifetime_ps": 21, "percent_of_heat": 4.6}, {"branch": 5, "at": "q = (1/3, 0, 1/7)", "equivalent_wavevectors": 4, "frequency_cm-1": 61, "speed_km_per_s": 4.5, "lifetime_ps": 16, "percent_of_heat": 4.0}, {"branch": 3, "at": "q = (0, 1/7, 1/7)", "equivalent_wavevectors": 4, "frequency_cm-1": 57, "speed_km_per_s": 4.9, "lifetime_ps": 14, "percent_of_heat": 3.9}, {"branch": 2, "at": "q = (1/3, 0, 1/7)", "equivalent_wavevectors": 4, "frequency_cm-1": 32, "speed_km_per_s": 2.8, "lifetime_ps": 32, "percent_of_heat": 3.1}, {"branch": 2, "at": "q = (1/3, 0, 0)", "equivalent_wavevectors": 2, "frequency_cm-1": 29, "speed_km_per_s": 3.0, "lifetime_ps": 42, "percent_of_heat": 3.1}, {"branch": 2, "at": "q = (1/3, 1/7, 1/7)", "equivalent_wavevectors": 8, "frequency_cm-1": 45, "speed_km_per_s": 2.9, "lifetime_ps": 17, "percent_of_heat": 3.0}, {"branch": 2, "at": "q = (0, 0, 1/7)", "equivalent_wavevectors": 2, "frequency_cm-1": 22, "speed_km_per_s": 3.2, "lifetime_ps": 58, "percent_of_heat": 3.0}], "heat_capacity_weighted_anharmonic_linewidth_percent_of_frequency": 3.0, "cubic_forces_at_classical_thermal_displacements_percent_of_harmonic": 15, "four_phonon_percent_of_heat_carrying_phonons_scattering": 7, "tunnelling_percent_of_conductivity": 15}, "ground_state": {"method": "r²SCAN", "program": "our DFT code", "energy_above_hull_meV_per_atom": 0, "magnetic_order_without_4f_moments": "none"}, "notes_on_the_results": {"notes": ["The conductivity would be 7% higher without four-phonon scattering, and unchanged in the relaxation-time approximation.", "Our own correction for the longest sound waves, which phono3py's mesh samples poorly, gives 16% of the conductivity.", "The grains' walls are taken to scatter every phonon. The conductivity in grains includes 0.55 W/(m K) of tunnelling, which was calculated again with the walls' scattering added to the modes' widths. The values by axis within one grain include tunnelling.", "Tunnelling isn't calculated again for the mean values without four-phonon scattering and with one isotope of each element, but is held at 0.55 W/(m K).", "By the fitted force constants, the lowest optical mode at Γ is 54 cm⁻¹, moving the atoms mostly along b, with 51% of its kinetic energy on Tb (43% on Tb1), 20% on O (16% on O3) and 20% on Ba; and the lowest mode of the waves that double the cell, at q = (1/2, 0, 0), is 29 cm⁻¹, moving the atoms mostly along b, with 54% of its kinetic energy on Tb (28% on Tb1 and 25% on Tb2), 22% on Ba, 14% on O and 10% on Zn. Under 40 cm⁻¹ the fit can be off by tens of cm⁻¹, and can hide a weak instability. A mode can be low because its atoms are heavy, so these shares needn't show which atom is held most loosely.", "A separate calculation of its harmonic spectrum, by frozen waves, found no imaginary mode at its own wavevectors."]}, "run_times": {"this_property": ["Drawing of randomly displaced supercells: 3 s on 4 vCPUs (Intel Xeon).", "Our DFT code, r²SCAN single point, 44 runs: from 11 s (108 atoms, 2 k-points) to 75 s (180 atoms, 6 k-points) on 16 vCPUs (AMD EPYC), summing to 18 min.", "Our DFT code, r²SCAN DFPT permittivity and Born charges with their ground state (36 atoms, 16 k-points, 72-point k-mesh for the field's response in a reduced basis): 8.3 min on 16 vCPUs (AMD EPYC).", "phono3py and FourPhonon, phonon Boltzmann transport with three-phonon scattering and randomly sampled four-phonon processes, after a fit of force constants to given forces (36 atoms, 147 three-phonon q-points): 7.4 min on 16 vCPUs (Intel Xeon).", "Together these used 9.0 vCPU-hours."]}}